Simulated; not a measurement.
{"formula": "La3TiAl8", "space_group": "R3m", "property": "magnetic moments under pressure", "method": {"name": "r²SCAN, from cells of slightly less and more volume with the shape and atoms relaxed, at 0 K", "program": "dft", "known_error": "In our tests of r²SCAN on three strongly magnetic metals, the net moment's fall with pressure was within 12% of the measured one in two of them, but three times too small in YFe₂, and in 29 crystals whose d ln m/d ln V was 1 or more, another meta-GGA found no magnetic order in half, and typically differed by a factor of two in the rest."}, "notes": ["The remaining notes are on the crystal's structure and ground state.", "r²SCAN can give a metal moments that are too large, or that the real one lacks, and can choose the wrong order."], "values": {"log_moment_slope_with_log_volume": 1.4, "hydrostatic_bulk_modulus_GPa": 73.2}, "structure": {"cell": {"a": 5.611, "c": 27.785}, "sites": [["La", "3a", 0, 0, 0], ["La", "3a", 0, 0, 0.1263], ["La", "3a", 0, 0, 0.5034], ["Ti", "3a", 0, 0, 0.6243], ["Al", "3a", 0, 0, 0.3135], ["Al", "3a", 0, 0, 0.8145], ["Al", "9b", 0.1661, 0.8339, 0.8999], ["Al", "9b", 0.1676, 0.8324, 0.3946]], "relaxed_in": "r²SCAN", "starting_structure": "a guess, made by putting other elements into a known structure and scaling its cell"}, "ground_state": {"method": "r²SCAN", "program": "dft", "energy_above_hull_meV_per_atom": 102, "magnetic_order": "ferromagnetic"}, "notes_on_the_results": {"notes": ["With 2% less and more volume (steps of 0.02 in ln V), and the shape and atoms relaxed, in the same magnetic order, the pressure changes by +1.52 and −1.41 GPa, which is a bulk modulus of 73.2 GPa. Each 1% of volume changes a by 0.32% and c by 0.36%.", "The integral of the spin density's size, which is 0.23 μB per atom, changes by −2.91% when squeezed and by +2.71% when stretched, so d ln m/d ln V is 1.40. The net moment changes by −0.038 and +0.033 μB per formula unit."]}, "run_times": {"this_property": ["r²SCAN relaxation in a fixed cell, 5 runs (12 atoms, 392 k-points, spin-polarised): from 22 s (1 step) to 48 s (4 steps) on 16 vCPUs (AMD EPYC), summing to 2.9 min."]}}